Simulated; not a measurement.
{"formula": "Ga2HfCl6", "space_group": "P-31m", "property": "band gap", "method": {"name": "HSE06, without phonons or spin–orbit coupling, but for the values that name the coupling", "program": "dft", "known_error": "In our tests on 31 oxides and halides of Zn, Cd, Ga, In, Ge, Sn or Sb, HSE06's gap was nearly always narrower than the measured one, by 0.55 eV on average."}, "notes": ["HSE06's band edges were sought on its k-mesh, at points where the ground state's bands lie at or near their edges, and where its own levels pointed to a narrower gap. So a place that symmetry doesn't fix is usually taken from those bands, and is only rough.", "The change that spin–orbit coupling makes to the gap is from HSE06 made self-consistent with it.", "Coordinates of k are in the reciprocal axes of the conventional cell."], "values": {"band_gap_eV": 3.78, "gap_type": "indirect", "valence_top_at": "A", "conduction_bottom_at": "near k = (0.33, 0.33, 0.05)", "least_direct_gap_eV": 3.82, "least_direct_gap_at": "A", "band_gap_with_spin_orbit_eV": 3.75, "gap_type_with_spin_orbit": "direct, or nearly so", "least_direct_gap_with_spin_orbit_eV": 3.75}, "structure": {"cell": {"a": 7.176, "c": 5.833}, "sites": [["Ga", "2c", "1/3", "2/3", 0], ["Hf", "1a", 0, 0, 0], ["Cl", "6k", 0.2813, 0, 0.2407]], "relaxed_in": "r²SCAN+rVV10", "starting_structure": "a calculated one, made by putting other elements into a structure from the Materials Project or the Crystallography Open Database and relaxing it with the learned potential PET-OMat"}, "ground_state": {"method": "r²SCAN+rVV10", "program": "dft", "energy_above_hull_meV_per_atom": 78, "band_gap_eV": 3.1, "band_gap_with_spin_orbit_eV": 3.06, "magnetic_order": "none"}, "notes_on_the_results": {"notes": ["The remaining notes are on the crystal's structure and ground state.", "Another structure of this formula, one from Alexandria in space group P2_1/c, lies 40 meV per atom below the crystal."]}, "run_times": {"this_property": ["HSE06 single point with band energies, 2 runs (9 atoms): 10 s (24 k-points, bands at 1 k-point) and 25 s (3×3×3 k-mesh, bands at 2 k-points) on 16 vCPUs.", "HSE06+SOC single point with band energies (9 atoms, 3×3×3 k-mesh, bands at 2 k-points): 2.3 min on 16 vCPUs (Intel Xeon).", "Together these used 46 vCPU-minutes."]}}